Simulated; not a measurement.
{"material": "amorphous Si₀.₉Hf₀.₁O₂ on SiGe", "family": "amorphous insulators on silicon, germanium and other cubic channels", "design": {"channel": "SiGe", "host": "Si", "guest": "Hf", "share": 0.1, "nitrogen": 0}, "what": "one periodic stack of amorphous Si₀.₉Hf₀.₁O₂ and SiGe(001), with two interfaces", "formula": "Hf4Ge44O104Si84", "method": "A stack is periodic, with two abrupt interfaces on SiGe(001), and has no native oxide, interlayer, hydrogen or fixed charge. The insulator has just enough extra anions to take the electrons of the faces' cut bonds. The channel is an unstrained, ordered cell of eight atoms, and not a random alloy. The insulator was melted and quenched between the faces by the learned potential PET-MAD, with every mass set to 25 u, under restraints that keep the channel whole, its back bonds free of anions, the anions apart and the film unpolarised. Then r²SCAN relaxed it for up to about eight steps at one k-point, with the channel's inner planes held, and lined up the two sides by the potentials at their atoms. The insulator's edges are medians over 6 cells of the glass alone, which PET-MAD quenched and r²SCAN relaxed. They are from PBE0 with 1/ε∞ of exact exchange, in one snapshot of PET-MAD's zero-point and 300 K vibrations. The channel's edges are HSE06's at r²SCAN's lattice, with the valence edge raised as spin–orbit coupling raises r²SCAN's. The code is our DFT code, but for the channel's lattice and spin–orbit shift and the glass's ε∞, which are VASP's.", "check_against_measurements": {"summary": "This method failed its check, against internal photoemission from one group on 12 channels and photoemission from seven groups on silicon. Between channels, a change in the insulator's conduction edge over the channel's valence edge was 0.68 eV off (root mean square), where 0.5 was allowed and predicting no change gives 0.70. A change of insulator was 0.69 eV off for electrons, against 0.64, and 0.87 for holes, against 0.92. Without silica, both were about twice as far off as predicting no change. Against internal photoemission, the conduction edges of insulators other than silica lay 0.5 eV too low on silicon, on average, and 0.5 eV too high on germanium. Barriers for holes were 0.7 eV too high on average, and Al₂O₃'s and HfO₂'s on silicon 0.9 to 2.3 eV too high. Nine of the alloy channels weren't compared, SiGe among them. The channel's gap, which the barrier for electrons subtracts, is unchecked, as are the density, the permittivity and the bonds.", "properties": {}}, "caveats": ["The potential feels no long-range field, and it sets where the ions near the interface end up, and so the interface's dipole. Melting eight pairs again in r²SCAN moved their mean barriers by up to 0.7 eV, and the standard errors leave that out.", "A stack has a gap if r²SCAN gives it over 0.3 eV at its one k-point. The others are averaged in, and the mean is unsound if they are the majority.", "By our own rule, a cell is partly crystallised if its cations' strongest Bragg peak is over half a perfect crystal's. Glassy ones have 0.15 to 0.4 of it, and some lie between.", "The hybrid's gaps of these glasses can miss those of real films by about 2 eV either way. Silica's is 9.9 eV against a measured 8.9 (Afanas'ev and Stesmans, 2000)."], "this_stack": {"electron_barrier_ev": 3.58, "hole_barrier_ev": 4.671, "r2scan_gap_at_one_k_point_ev": 0.224}, "mean_of_all_stacks": {"electron_barrier_ev": 3.207, "hole_barrier_ev": 5.045, "percent_with_a_gap": 70.0}, "partly_crystallised": false, "strongest_bragg_peak_of_the_cations": 0.282, "mean_atom_of_the_channel_faces": {"bonds_to_insulator_anions": 2.0, "bonds_to_insulator_cations": 0.0, "bonds_along_the_face": 0.0, "share_with_under_four_bonds": 0.188}, "largest_force_left_ev_angstrom": 0.126, "quench_ps": 13.8, "structure_from_learned_potential": {"lattice_angstrom": [[11.106, 0.0, 0.0], [0.0, 11.106, 0.0], [0.0, 0.0, 32.373]], "sites_fractional": [["Si", 0.0176, 0.9973, 0.4584], ["Ge", 0.2991, 0.2903, 0.4285], ["Si", 0.0231, 0.523, 0.4178], ["Ge", 0.2202, 0.7297, 0.4257], ["Si", 0.5243, 0.999, 0.4499], ["Ge", 0.7309, 0.2147, 0.4369], ["Si", 0.5061, 0.4965, 0.4181], ["Ge", 0.6958, 0.7087, 0.4262], ["Si", 0.1281, 0.3687, 0.3862], ["Ge", 0.3954, 0.1146, 0.3911], ["Si", 0.1036, 0.8893, 0.3909], ["Ge", 0.3756, 0.6265, 0.3826], ["Si", 0.631, 0.3604, 0.3856], ["Ge", 0.8877, 0.1031, 0.3946], ["Si", 0.6029, 0.8789, 0.3898], ["Ge", 0.8651, 0.6248, 0.3847], ["Si", 0.9973, 0.2419, 0.3464], ["Ge", 0.2459, 0.0035, 0.3472], ["Si", 0.0022, 0.7533, 0.3446], ["Ge", 0.2436, 0.4996, 0.3418], ["Si", 0.502, 0.2441, 0.3435], ["Ge", 0.7463, 0.997, 0.3469], ["Si", 0.5004, 0.7546, 0.3424], ["Ge", 0.7459, 0.4923, 0.3422], ["Si", 0.1223, 0.125, 0.3002], ["Ge", 0.3778, 0.375, 0.3002], ["Si", 0.1223, 0.625, 0.3002], ["Ge", 0.3778, 0.875, 0.3002], ["Si", 0.6223, 0.125, 0.3002], ["Ge", 0.8778, 0.375, 0.3002], ["Si", 0.6223, 0.625, 0.3002], ["Ge", 0.8778, 0.875, 0.3002], ["Si", 0.0027, 0.0, 0.2573], ["Ge", 0.2472, 0.25, 0.2573], ["Si", 0.0027, 0.5, 0.2573], ["Ge", 0.2472, 0.75, 0.2573], ["Si", 0.5027, 0.0, 0.2573], ["Ge", 0.7472, 0.25, 0.2573], ["Si", 0.5027, 0.5, 0.2573], ["Ge", 0.7472, 0.75, 0.2573], ["Si", 0.1223, 0.375, 0.2144], ["Ge", 0.3778, 0.125, 0.2144], ["Si", 0.1223, 0.875, 0.2144], ["Ge", 0.3778, 0.625, 0.2144], ["Si", 0.6223, 0.375, 0.2144], ["Ge", 0.8778, 0.125, 0.2144], ["Si", 0.6223, 0.875, 0.2144], ["Ge", 0.8778, 0.625, 0.2144], ["Si", 0.0027, 0.25, 0.1715], ["Ge", 0.2472, 0.0, 0.1715], ["Si", 0.0027, 0.75, 0.1715], ["Ge", 0.2472, 0.5, 0.1715], ["Si", 0.5027, 0.25, 0.1715], ["Ge", 0.7472, 0.0, 0.1715], ["Si", 0.5027, 0.75, 0.1715], ["Ge", 0.7472, 0.5, 0.1715], ["Si", 0.1223, 0.125, 0.1286], ["Ge", 0.3778, 0.375, 0.1286], ["Si", 0.1223, 0.625, 0.1286], ["Ge", 0.3778, 0.875, 0.1286], ["Si", 0.6223, 0.125, 0.1286], ["Ge", 0.8778, 0.375, 0.1286], ["Si", 0.6223, 0.625, 0.1286], ["Ge", 0.8778, 0.875, 0.1286], ["Si", 0.0085, 0.0012, 0.0869], ["Ge", 0.2473, 0.2487, 0.0871], ["Si", 0.9998, 0.5069, 0.0867], ["Ge", 0.2532, 0.7426, 0.0842], ["Si", 0.5047, 0.9996, 0.0862], ["Ge", 0.7525, 0.2482, 0.0834], ["Si", 0.5067, 0.4957, 0.0865], ["Ge", 0.7498, 0.7445, 0.0882], ["Si", 0.1311, 0.3878, 0.0486], ["Ge", 0.387, 0.1361, 0.0445], ["Si", 0.1175, 0.8701, 0.044], ["Ge", 0.4104, 0.6382, 0.0422], ["Si", 0.6222, 0.3731, 0.041], ["Ge", 0.9065, 0.1389, 0.043], ["Si", 0.6213, 0.8628, 0.0467], ["Ge", 0.8773, 0.6316, 0.0421], ["Si", 0.0198, 0.2869, 0.9988], ["Ge", 0.2611, 0.9937, 0.0078], ["Si", 0.9723, 0.7811, 0.9981], ["Ge", 0.2838, 0.4892, 0.0078], ["Si", 0.4812, 0.2736, 0.9966], ["Ge", 0.7739, 0.9876, 0.0162], ["Si", 0.506, 0.8341, 0.985], ["Ge", 0.6984, 0.5524, 0.0071], ["O", 0.0507, 0.6423, 0.6794], ["Si", 0.8367, 0.4252, 0.9378], ["O", 0.2723, 0.5326, 0.503], ["Si", 0.9612, 0.7415, 0.698], ["O", 0.4489, 0.3866, 0.5231], ["O", 0.1543, 0.9757, 0.4753], ["O", 0.2902, 0.1925, 0.9099], ["O", 0.5236, 0.3396, 0.6816], ["O", 0.1147, 0.2705, 0.6165], ["O", 0.8596, 0.2604, 0.615], ["O", 0.3856, 0.6007, 0.8903], ["Si", 0.1496, 0.6497, 0.936], ["Si", 0.4992, 0.8064, 0.6616], ["O", 0.5206, 0.54, 0.5784], ["O", 0.5111, 0.9534, 0.6678], ["O", 0.5825, 0.5885, 0.8466], ["O", 0.3925, 0.2432, 0.8246], ["O", 0.6895, 0.4578, 0.6363], ["O", 0.008, 0.3064, 0.7644], ["O", 0.3507, 0.0691, 0.6066], ["Si", 0.009, 0.9074, 0.626], ["Si", 0.4058, 0.2802, 0.7033], ["Si", 0.827, 0.1228, 0.6014], ["Si", 0.0824, 0.4154, 0.7851], ["O", 0.9237, 0.3713, 0.975], ["O", 0.2572, 0.7666, 0.488], ["O", 0.9886, 0.7354, 0.7476], ["O", 0.7584, 0.0263, 0.8055], ["Si", 0.3989, 0.9225, 0.7942], ["Si", 0.1535, 0.2239, 0.9192], ["O", 0.4431, 0.8332, 0.8872], ["O", 0.8044, 0.2659, 0.4841], ["Si", 0.8461, 0.8061, 0.5025], ["O", 0.11, 0.6174, 0.4418], ["O", 0.1293, 0.6552, 0.5539], ["O", 0.5925, 0.5908, 0.4431], ["Si", 0.532, 0.9371, 0.8711], ["Si", 0.6098, 0.0724, 0.9475], ["Si", 0.4909, 0.6821, 0.5736], ["O", 0.8985, 0.9721, 0.8698], ["O", 0.6101, 0.7553, 0.6878], ["O", 0.9961, 0.2893, 0.5409], ["O", 0.7303, 0.094, 0.9193], ["O", 0.8653, 0.1431, 0.7414], ["O", 0.1293, 0.2412, 0.9696], ["O", 0.9786, 0.7872, 0.5996], ["O", 0.8254, 0.6931, 0.6942], ["Si", 0.696, 0.6686, 0.7146], ["Si", 0.6204, 0.887, 0.5294], ["Si", 0.9018, 0.1999, 0.5146], ["O", 0.095, 0.5192, 0.7504], ["O", 0.0526, 0.1929, 0.6905], ["Si", 0.1269, 0.0152, 0.7979], ["O", 0.7587, 0.5339, 0.9569], ["O", 0.5204, 0.1995, 0.9548], ["O", 0.8539, 0.9129, 0.7458], ["O", 0.1463, 0.9484, 0.6149], ["Hf", 0.5265, 0.1074, 0.5998], ["O", 0.4832, 0.9916, 0.8279], ["O", 0.1949, 0.5435, 0.9666], ["Si", 0.3551, 0.3541, 0.7963], ["Si", 0.5892, 0.4668, 0.6718], ["O", 0.5713, 0.7524, 0.5398], ["O", 0.9911, 0.8666, 0.6742], ["O", 0.5992, 0.1273, 0.4539], ["O", 0.6692, 0.8904, 0.866], ["O", 0.0768, 0.1018, 0.8342], ["O", 0.2545, 0.292, 0.4813], ["O", 0.4459, 0.9441, 0.7477], ["O", 0.074, 0.4144, 0.6772], ["O", 0.6756, 0.0958, 0.9938], ["O", 0.3756, 0.7567, 0.6825], ["Si", 0.975, 0.0965, 0.8701], ["O", 0.2771, 0.2858, 0.6792], ["Si", 0.9905, 0.6734, 0.5686], ["O", 0.8312, 0.1259, 0.5504], ["O", 0.2542, 0.7502, 0.9293], ["O", 0.5148, 0.0511, 0.9026], ["O", 0.3875, 0.9735, 0.4711], ["O", 0.843, 0.8042, 0.817], ["Si", 0.5457, 0.4026, 0.5605], ["O", 0.5567, 0.9936, 0.5552], ["O", 0.9148, 0.4741, 0.9], ["O", 0.8724, 0.8826, 0.9867], ["Si", 0.3837, 0.6151, 0.6959], ["O", 0.4067, 0.4105, 0.4403], ["O", 0.69, 0.4031, 0.5513], ["O", 0.3524, 0.6904, 0.5591], ["O", 0.4325, 0.5968, 0.7418], ["O", 0.2657, 0.9763, 0.8013], ["O", 0.7595, 0.7254, 0.4747], ["O", 0.1601, 0.1239, 0.5583], ["O", 0.3784, 0.3729, 0.9859], ["Si", 0.745, 0.2121, 0.8895], ["O", 0.5821, 0.9267, 0.9571], ["O", 0.507, 0.7672, 0.6141], ["O", 0.0476, 0.8948, 0.7999], ["Si", 0.2732, 0.9197, 0.4956], ["Si", 0.4724, 0.5102, 0.8644], ["Hf", 0.8106, 0.4198, 0.5953], ["Si", 0.7901, 0.9232, 0.8404], ["O", 0.6295, 0.2239, 0.8613], ["O", 0.4131, 0.4789, 0.8171], ["O", 0.5215, 0.2817, 0.5885], ["O", 0.5991, 0.91, 0.4807], ["O", 0.2267, 0.3588, 0.5549], ["O", 0.6948, 0.0925, 0.6194], ["O", 0.4167, 0.781, 0.8034], ["O", 0.2769, 0.9304, 0.5449], ["Si", 0.3926, 0.7251, 0.9148], ["Si", 0.7784, 0.0342, 0.7554], ["O", 0.4803, 0.7161, 0.9559], ["O", 0.4439, 0.1411, 0.7057], ["O", 0.4797, 0.3937, 0.8926], ["O", 0.2123, 0.3659, 0.7979], ["O", 0.9841, 0.1174, 0.4845], ["Si", 0.0444, 0.4652, 0.8778], ["Si", 0.2494, 0.6574, 0.5269], ["O", 0.748, 0.3223, 0.9227], ["O", 0.7662, 0.8827, 0.5353], ["O", 0.037, 0.7208, 0.9582], ["O", 0.2585, 0.5475, 0.6918], ["O", 0.3967, 0.3376, 0.749], ["O", 0.8762, 0.2043, 0.8668], ["Si", 0.3054, 0.3921, 0.5139], ["Hf", 0.5231, 0.6465, 0.7908], ["Si", 0.5178, 0.0203, 0.7136], ["O", 0.9275, 0.7101, 0.5258], ["O", 0.3729, 0.8838, 0.9967], ["Si", 0.9327, 0.8328, 0.7785], ["O", 0.1127, 0.5878, 0.8928], ["Si", 0.0054, 0.1832, 0.7377], ["O", 0.0257, 0.4648, 0.8282], ["Si", 0.135, 0.2879, 0.6651], ["Si", 0.1232, 0.2624, 0.5668], ["O", 0.9222, 0.0212, 0.6169], ["O", 0.9289, 0.8917, 0.4735], ["Si", 0.1183, 0.5321, 0.7011], ["O", 0.6537, 0.0421, 0.7299], ["Hf", 0.4535, 0.2219, 0.8806], ["O", 0.6721, 0.6989, 0.7627], ["O", 0.1009, 0.0864, 0.7558], ["O", 0.9297, 0.5531, 0.5874], ["Si", 0.2342, 0.0195, 0.5829], ["O", 0.1132, 0.3463, 0.8948], ["O", 0.4758, 0.5553, 0.6625], ["O", 0.0554, 0.1159, 0.9113], ["O", 0.6622, 0.5257, 0.7105]]}, "structure_after_r2scan": {"lattice_angstrom": [[11.106, 0.0, 0.0], [0.0, 11.106, 0.0], [0.0, 0.0, 32.373]], "sites_fractional": [["Si", 0.0077, 0.0027, 0.4488], ["Ge", 0.2972, 0.2917, 0.4258], ["Si", 0.0266, 0.5265, 0.4118], ["Ge", 0.2216, 0.7313, 0.4225], ["Si", 0.5199, 0.0023, 0.4428], ["Ge", 0.7269, 0.2195, 0.4319], ["Si", 0.505, 0.4968, 0.4158], ["Ge", 0.6957, 0.7074, 0.4258], ["Si", 0.1274, 0.3644, 0.3844], ["Ge", 0.391, 0.1168, 0.3902], ["Si", 0.1062, 0.8862, 0.3883], ["Ge", 0.3765, 0.6287, 0.3814], ["Si", 0.6293, 0.3617, 0.3835], ["Ge", 0.8856, 0.11, 0.3933], ["Si", 0.6058, 0.8752, 0.3886], ["Ge", 0.8622, 0.6268, 0.3834], ["Si", 0.9952, 0.2418, 0.3446], ["Ge", 0.2464, 0.002, 0.3455], ["Si", 0.0029, 0.752, 0.343], ["Ge", 0.2435, 0.5009, 0.3413], ["Si", 0.5002, 0.2439, 0.3426], ["Ge", 0.7479, 0.9956, 0.3464], ["Si", 0.5009, 0.755, 0.3412], ["Ge", 0.7455, 0.4923, 0.3411], ["Si", 0.1223, 0.125, 0.3002], ["Ge", 0.3778, 0.375, 0.3002], ["Si", 0.1223, 0.625, 0.3002], ["Ge", 0.3778, 0.875, 0.3002], ["Si", 0.6223, 0.125, 0.3002], ["Ge", 0.8778, 0.375, 0.3002], ["Si", 0.6223, 0.625, 0.3002], ["Ge", 0.8778, 0.875, 0.3002], ["Si", 0.0027, 0.0, 0.2573], ["Ge", 0.2472, 0.25, 0.2573], ["Si", 0.0027, 0.5, 0.2573], ["Ge", 0.2472, 0.75, 0.2573], ["Si", 0.5027, 0.0, 0.2573], ["Ge", 0.7472, 0.25, 0.2573], ["Si", 0.5027, 0.5, 0.2573], ["Ge", 0.7472, 0.75, 0.2573], ["Si", 0.1223, 0.375, 0.2144], ["Ge", 0.3778, 0.125, 0.2144], ["Si", 0.1223, 0.875, 0.2144], ["Ge", 0.3778, 0.625, 0.2144], ["Si", 0.6223, 0.375, 0.2144], ["Ge", 0.8778, 0.125, 0.2144], ["Si", 0.6223, 0.875, 0.2144], ["Ge", 0.8778, 0.625, 0.2144], ["Si", 0.0027, 0.25, 0.1715], ["Ge", 0.2472, 0.0, 0.1715], ["Si", 0.0027, 0.75, 0.1715], ["Ge", 0.2472, 0.5, 0.1715], ["Si", 0.5027, 0.25, 0.1715], ["Ge", 0.7472, 0.0, 0.1715], ["Si", 0.5027, 0.75, 0.1715], ["Ge", 0.7472, 0.5, 0.1715], ["Si", 0.1223, 0.125, 0.1286], ["Ge", 0.3778, 0.375, 0.1286], ["Si", 0.1223, 0.625, 0.1286], ["Ge", 0.3778, 0.875, 0.1286], ["Si", 0.6223, 0.125, 0.1286], ["Ge", 0.8778, 0.375, 0.1286], ["Si", 0.6223, 0.625, 0.1286], ["Ge", 0.8778, 0.875, 0.1286], ["Si", 0.0072, 0.0033, 0.0863], ["Ge", 0.2435, 0.2522, 0.0867], ["Si", 0.0029, 0.5043, 0.0868], ["Ge", 0.2556, 0.7392, 0.0839], ["Si", 0.5045, 0.9998, 0.0854], ["Ge", 0.7553, 0.2455, 0.0836], ["Si", 0.4999, 0.5018, 0.0857], ["Ge", 0.7444, 0.7479, 0.0866], ["Si", 0.1279, 0.3881, 0.0448], ["Ge", 0.3872, 0.1431, 0.0442], ["Si", 0.1152, 0.8669, 0.0439], ["Ge", 0.4108, 0.6448, 0.0384], ["Si", 0.6142, 0.3673, 0.0427], ["Ge", 0.9085, 0.1395, 0.0402], ["Si", 0.6217, 0.8698, 0.0429], ["Ge", 0.8886, 0.639, 0.0431], ["Si", 0.017, 0.286, 0.9947], ["Ge", 0.272, 0.9842, 0.0147], ["Si", 0.9747, 0.7844, 0.9951], ["Ge", 0.2808, 0.4933, 0.0063], ["Si", 0.477, 0.2782, 0.9944], ["Ge", 0.7761, 0.9916, 0.0129], ["Si", 0.5111, 0.8413, 0.9804], ["Ge", 0.7436, 0.5104, 0.012], ["O", 0.0494, 0.6591, 0.6746], ["Si", 0.831, 0.4279, 0.9331], ["O", 0.2654, 0.541, 0.4989], ["Si", 0.949, 0.7507, 0.6911], ["O", 0.4417, 0.397, 0.5188], ["O", 0.1487, 0.9849, 0.4669], ["O", 0.2789, 0.1972, 0.9005], ["O", 0.5114, 0.3464, 0.6741], ["O", 0.0998, 0.2808, 0.6111], ["O", 0.8503, 0.2723, 0.6093], ["O", 0.3909, 0.6096, 0.8847], ["Si", 0.1502, 0.649, 0.9337], ["Si", 0.4929, 0.8188, 0.6567], ["O", 0.5189, 0.5525, 0.5726], ["O", 0.5025, 0.9657, 0.6638], ["O", 0.5828, 0.5839, 0.8393], ["O", 0.3842, 0.2518, 0.8138], ["O", 0.6772, 0.4645, 0.6287], ["O", 0.9947, 0.322, 0.7601], ["O", 0.3481, 0.0719, 0.5994], ["Si", 0.0011, 0.9186, 0.6209], ["Si", 0.3918, 0.2926, 0.6966], ["Si", 0.8184, 0.1339, 0.5967], ["Si", 0.0706, 0.4299, 0.781], ["O", 0.9122, 0.3613, 0.9699], ["O", 0.2453, 0.772, 0.4832], ["O", 0.962, 0.7417, 0.7411], ["O", 0.742, 0.0373, 0.7989], ["Si", 0.3905, 0.9339, 0.7905], ["Si", 0.1443, 0.2301, 0.913], ["O", 0.4303, 0.8442, 0.8844], ["O", 0.8025, 0.2727, 0.4783], ["Si", 0.8483, 0.8143, 0.4962], ["O", 0.1121, 0.6171, 0.4367], ["O", 0.1312, 0.6604, 0.5533], ["O", 0.5927, 0.5888, 0.4412], ["Si", 0.5177, 0.9483, 0.8683], ["Si", 0.6098, 0.0824, 0.9434], ["Si", 0.4906, 0.6953, 0.5682], ["O", 0.885, 0.9827, 0.8629], ["O", 0.6025, 0.7654, 0.6829], ["O", 0.9898, 0.2942, 0.5346], ["O", 0.7238, 0.1089, 0.9123], ["O", 0.8603, 0.1511, 0.7371], ["O", 0.1246, 0.2439, 0.9638], ["O", 0.9715, 0.7968, 0.5951], ["O", 0.8165, 0.6959, 0.6831], ["Si", 0.6906, 0.6737, 0.707], ["Si", 0.6236, 0.8989, 0.5236], ["Si", 0.8945, 0.2025, 0.5096], ["O", 0.082, 0.5327, 0.7456], ["O", 0.0388, 0.2117, 0.6857], ["Si", 0.1158, 0.0244, 0.7904], ["O", 0.7529, 0.5284, 0.9581], ["O", 0.5195, 0.2053, 0.9535], ["O", 0.8275, 0.921, 0.7378], ["O", 0.1387, 0.9586, 0.6098], ["Hf", 0.5224, 0.1162, 0.594], ["O", 0.4583, 0.0104, 0.8272], ["O", 0.1913, 0.539, 0.963], ["Si", 0.3439, 0.3685, 0.7888], ["Si", 0.5784, 0.4735, 0.6648], ["O", 0.5747, 0.7652, 0.5356], ["O", 0.9793, 0.8787, 0.6689], ["O", 0.5953, 0.1325, 0.4475], ["O", 0.653, 0.9016, 0.8589], ["O", 0.0682, 0.1059, 0.8284], ["O", 0.2491, 0.2983, 0.4783], ["O", 0.4429, 0.9605, 0.7449], ["O", 0.0672, 0.4325, 0.6706], ["O", 0.6855, 0.1016, 0.9877], ["O", 0.3681, 0.7674, 0.6762], ["Si", 0.9637, 0.1059, 0.8635], ["O", 0.2653, 0.2979, 0.6714], ["Si", 0.9895, 0.6858, 0.5635], ["O", 0.8179, 0.137, 0.5458], ["O", 0.2565, 0.7473, 0.9283], ["O", 0.5081, 0.0625, 0.8996], ["O", 0.385, 0.969, 0.4666], ["O", 0.8264, 0.8164, 0.8106], ["Si", 0.5409, 0.4135, 0.5553], ["O", 0.5592, 0.0064, 0.549], ["O", 0.9131, 0.4901, 0.8988], ["O", 0.8719, 0.8812, 0.9834], ["Si", 0.3784, 0.6271, 0.6909], ["O", 0.4031, 0.4122, 0.4371], ["O", 0.6845, 0.4127, 0.5446], ["O", 0.3542, 0.7038, 0.5519], ["O", 0.4339, 0.6145, 0.7361], ["O", 0.2507, 0.9719, 0.7937], ["O", 0.7604, 0.7189, 0.4744], ["O", 0.1559, 0.1341, 0.5535], ["O", 0.3768, 0.3777, 0.9832], ["Si", 0.7349, 0.2232, 0.881], ["O", 0.5847, 0.9353, 0.9518], ["O", 0.5031, 0.7797, 0.6092], ["O", 0.0263, 0.9122, 0.7877], ["Si", 0.2635, 0.927, 0.4893], ["Si", 0.4672, 0.514, 0.8575], ["Hf", 0.8026, 0.4311, 0.5889], ["Si", 0.775, 0.9354, 0.8342], ["O", 0.6192, 0.2289, 0.8525], ["O", 0.4031, 0.4915, 0.8102], ["O", 0.5179, 0.2909, 0.5828], ["O", 0.601, 0.9185, 0.4749], ["O", 0.218, 0.369, 0.551], ["O", 0.6879, 0.1016, 0.6157], ["O", 0.426, 0.7955, 0.7995], ["O", 0.2622, 0.9375, 0.5386], ["Si", 0.3935, 0.7296, 0.9118], ["Si", 0.7644, 0.0482, 0.7491], ["O", 0.4882, 0.7236, 0.9507], ["O", 0.4251, 0.1527, 0.701], ["O", 0.4642, 0.3929, 0.8833], ["O", 0.2012, 0.3796, 0.7923], ["O", 0.9726, 0.1099, 0.4824], ["Si", 0.0391, 0.4763, 0.8742], ["Si", 0.2452, 0.6656, 0.5231], ["O", 0.7384, 0.3393, 0.9117], ["O", 0.7699, 0.8931, 0.5288], ["O", 0.0367, 0.7205, 0.9555], ["O", 0.253, 0.5589, 0.6899], ["O", 0.3811, 0.3586, 0.7407], ["O", 0.8661, 0.2142, 0.8579], ["Si", 0.2981, 0.4005, 0.5102], ["Hf", 0.5253, 0.6561, 0.7855], ["Si", 0.5062, 0.0367, 0.7089], ["O", 0.9472, 0.7342, 0.5189], ["O", 0.3748, 0.8931, 0.9888], ["Si", 0.9095, 0.844, 0.7705], ["O", 0.1143, 0.5946, 0.8889], ["Si", 0.9973, 0.1989, 0.7334], ["O", 0.0161, 0.4784, 0.8245], ["Si", 0.1222, 0.3027, 0.6593], ["Si", 0.1147, 0.2711, 0.5617], ["O", 0.9157, 0.0326, 0.6109], ["O", 0.9162, 0.8931, 0.4612], ["Si", 0.1116, 0.5464, 0.6968], ["O", 0.6423, 0.0681, 0.7229], ["Hf", 0.4417, 0.2221, 0.87], ["O", 0.6741, 0.7005, 0.7558], ["O", 0.1005, 0.1079, 0.7503], ["O", 0.9186, 0.5666, 0.5785], ["Si", 0.2271, 0.0267, 0.5773], ["O", 0.1035, 0.3534, 0.8893], ["O", 0.4657, 0.564, 0.6566], ["O", 0.0412, 0.1265, 0.9051], ["O", 0.6545, 0.5315, 0.7027]]}, "definitions": "The barrier for holes is the channel's valence edge less the insulator's, and that for electrons is the insulator's conduction edge less the channel's. By our own rule, the glass's valence edge passes over one filled level for every 20 anions, which in oxides usually puts it 0.2 to 0.7 eV under the highest, and with nitrogen can put it further. Its conduction edge passes over up to as many empty levels that are spread over fewer than ten atoms.", "run_times": ["r²SCAN and HSE06 on the channel's crystal in our DFT code (8 atoms): 40 s on 16 vCPUs (AMD EPYC).", "melt, quench and vibrations of the glass with PET-MAD, 6 runs (114 atoms): 2,569 to 2,647 s each on 4 vCPUs (AMD EPYC).", "r²SCAN relaxation of the glass in our DFT code, 6 runs (114 atoms): 123 to 323 s each on 16 vCPUs (AMD EPYC, Intel Xeon).", "levels of the glass in our DFT code, once with HSE06 and twice with dielectric-dependent PBE0, 6 runs (114 atoms): 223 to 369 s each on 16 vCPUs (AMD EPYC, Intel Xeon).", "melt and quench of the insulator on the channel with PET-MAD, 10 runs (236 atoms): 541 to 1,343 s each on 16 vCPUs (AMD EPYC, Intel Xeon).", "r²SCAN relaxation of the stack in our DFT code, 10 runs (236 atoms): 123 to 351 s each on 16 vCPUs (AMD EPYC, Intel Xeon)."]}